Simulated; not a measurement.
{"formula": "Na3AuS2", "space_group": "R-3c", "property": "Bader charges", "method": {"name": "r²SCAN, with Bader's analysis of the density", "program": "our DFT code", "known_error": "In our tests on over 100 crystals, our DFT code's and VASP's mean charges of an element differed by 0.01 e in the median, and by about 0.3 e at most, in perchlorates, where our DFT code's match a calculation with all the electrons."}, "notes": ["A Bader charge is not an oxidation state: in a salt it's usually smaller, and in an alloy it also counts how the atoms share the space.", "Our own script averages the atoms' charges, and gives any maximum of the density on a bond between two like atoms of a non-metal or metalloid to those atoms.", "The values leave out spin–orbit coupling.", "The remaining notes are on the crystal's structure and ground state.", "The gap in r²SCAN is typically 20 to 30% too narrow, by our tests."], "values": {"mean_charges_e": {"Na": 0.85, "Au": -0.22, "S": -1.16}, "mean_basin_volumes_Å3": {"Na": 9.8, "Au": 33.9, "S": 37.7}}, "structure": {"cell": {"a": 7.591, "c": 16.68}, "sites": [["Na", "18e", 0.2837, 0, 0.25], ["Au", "6b", 0, 0, 0], ["S", "12c", 0, 0, 0.1384]], "relaxed_in": "r²SCAN", "starting_structure": "a measured one from the Crystallography Open Database"}, "ground_state": {"method": "r²SCAN", "program": "our DFT code", "energy_above_hull_meV_per_atom": 0, "magnetic_order": "none"}, "run_times": {"this_property": ["Our DFT code, r²SCAN single point with Bader charges (12 atoms, 175 k-points): 13 s on 4 vCPUs (AMD EPYC)."]}}